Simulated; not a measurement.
{"formula": "TaSe2", "space_group": "P6_3/mmc", "property": "one free layer's structure and bands, and the energy to peel it off the crystal", "method": {"name": "r²SCAN+rVV10, with HSE06 for the gap that is marked so", "program": "dft", "known_error": "Layers with moments or a Hubbard U are all but untested against measurement, and in our tests of r²SCAN+rVV10 on others its exfoliation energies lay within the wide scatter of measurements for three crystals and 35% under the one measurement for a fourth, the gaps of 11 monolayers were on average a fifth narrower than tunnelling spectra give on a substrate (which itself narrows them), and the ionisation energies of three dichalcogenides were within 0.15 eV of the usual values on a substrate, so that with the narrow gaps their affinities came out 0.4 to 0.6 eV too large, while wide-gap BN's ionisation energy was 1.5 eV too small. Those tests were all without HSE06."}, "notes": ["The gap is called direct or indirect in the zone of the layer's magnetic cell.", "X lies along the layer's a, and Y along its b.", "Here k is in the reciprocal vectors of the layer's cell.", "The layer's other figures leave out spin–orbit coupling.", "The free layer keeps the order of spins that it has within the crystal, and no other was tried.", "The shortest contact between the crystal's layers is Se–Se.", "The layer was relaxed with about 14 Å of vacuum between its images, keeping its symmetry, and wasn't tested for distortions or unstable vibrations. Its cell is converged to about 0.3% by its stress, with any steps made between relaxations in fixed cells.", "The space group and the ground state are the bulk crystal's, as are the sizes of the errors in the later notes, though their warnings about the method hold for the layer too.", "The remaining notes are on the crystal's structure and ground state.", "The ground state's band edges weren't searched for again with spin–orbit coupling, so its gap with that may be too wide. The ground state's two gaps alone don't show whether spin–orbit coupling has inverted the bands.", "The magnetic orders were compared without spin–orbit coupling, which is strong on Ta, and can change which is lowest.", "r²SCAN+rVV10 can choose the wrong magnetic order, or give one to a crystal that really has none."], "caution": "Some of these results are doubtful; see the notes after them.", "values": {"exfoliation_energy_meV_per_Å2": 22.1, "exfoliation_energy_meV_per_atom": 76, "layer_band_gap_eV": 0.31, "layer_gap_is_direct": null, "layer_least_direct_gap_eV": 0.38, "layer_least_direct_gap_at": "Γ", "layer_band_gap_hse06_eV": 0.66, "layer_band_gap_with_spin_orbit_eV": 0.16, "layer_ionisation_energy_eV": 5.69, "layer_electron_affinity_eV": 5.38, "layer_magnetic_order": "antiferromagnetic", "layer_thickness_between_outermost_nuclei_Å": 3.35, "layer_strain_when_freed_percent": 0.0, "layer_spacing_in_the_crystal_Å": 6.46, "shortest_contact_between_layers_Å": 3.7}, "structure": {"free_layer": {"layer_group_in_its_standard_setting": "pm2m", "cell": {"a": 3.457, "b": 11.945, "gamma": 90.0}, "columns": ["element", "x", "y", "height_Å", "moment_within_its_sphere_μB"], "atoms": [["Ta", 0.0, 0.0422, 0.0, 0.13], ["Ta", 0.0, 0.5422, 0.0, -0.13], ["Ta", 0.5, 0.2909, 0.0, 0.42], ["Ta", 0.5, 0.7909, 0.0, -0.42], ["Se", 0.0, 0.2079, -1.674, 0.0], ["Se", 0.0, 0.7079, -1.674, 0.0], ["Se", 0.5, 0.4578, -1.659, 0.01], ["Se", 0.5, 0.9578, -1.659, -0.01], ["Se", 0.5, 0.4578, 1.659, 0.01], ["Se", 0.5, 0.9578, 1.659, -0.01], ["Se", 0.0, 0.2079, 1.674, 0.0], ["Se", 0.0, 0.7079, 1.674, 0.0]], "relaxed_in": "r²SCAN+rVV10"}, "bulk_crystal": {"cell": {"a": 3.453, "c": 12.928}, "sites": [["Ta", "2b", 0, 0, 0.25], ["Se", "4f", "1/3", "2/3", 0.1211]], "relaxed_in": "r²SCAN+rVV10", "starting_structure": "a measured one from the Crystallography Open Database"}}, "ground_state": {"method": "r²SCAN+rVV10", "program": "dft", "energy_above_hull_meV_per_atom": 0, "magnetic_order": "antiferromagnetic"}, "notes_on_the_results": {"notes": ["The layer's gap comes out indirect, with its valence top at a point near k = (0.12, 0.5) and its conduction bottom at a point 0.8 of the way from Γ to X, but by under 0.1 eV, too little for the method to settle.", "In HSE06, by the DFT code, at the same positions and without spin–orbit coupling, the layer's gap is 0.66 eV. The crystal's gap in HSE06 is 0.50 eV.", "In the DFT code's r²SCAN+rVV10, the layer's gap is 0.16 eV with spin–orbit coupling and 0.31 eV without. The gaps alone don't show whether it has inverted the bands. The run with it was started with the spins along the layer's normal.", "The cell given is the layer's magnetic one, with 2 times the area of its chemical cell.", "The remaining notes are on the crystal's structure and ground state.", "Calculated moments can open a gap as narrow as this crystal's in one that is really a metal, as r²SCAN's do in TaSe₂, though a real gap may also be wider."]}, "run_times": {"this_property": ["r²SCAN+rVV10 single point, 6 runs (24 atoms, 81 k-points, spin-polarised): 36 s to 2.1 min each on 16 vCPUs (AMD EPYC), summing to 6.6 min.", "r²SCAN+rVV10 single point, 3 runs (12 atoms, spin-polarised, cell with vacuum): from 2.3 min (20 k-points) to 2.8 min (27 k-points) on 4 vCPUs (AMD EPYC), summing to 7.8 min.", "r²SCAN+rVV10 relaxation in a fixed cell, 3 runs (12 atoms, 27 k-points, spin-polarised, cell with vacuum): from 82 s to 2.4 min (both of those: 3 steps) on 16 vCPUs (AMD EPYC), summing to 5.3 min.", "r²SCAN+rVV10 single point with band energies, 4 runs (12 atoms, 27 k-points, spin-polarised, cell with vacuum): from 62 s to 3.0 min (both of those: bands at 63 k-points) on 16 vCPUs, summing to 9.4 min.", "HSE06 single point with band energies, 3 runs (spin-polarised): from 5.1 min (12 atoms, 10 k-points, bands at 7 k-points, cell with vacuum) to 21 min (24 atoms, 12 k-points, bands at 4 k-points) on 32 vCPUs (AMD EPYC), summing to 48 min.", "PBEsol+U single point, 2 runs (6 k-points, spin-polarised): 26 s (24 atoms) and 31 s (12 atoms, cell with vacuum) on 4 vCPUs.", "HSE06 single point (12 atoms, 10 k-points, spin-polarised, cell with vacuum): 2.1 min on 32 vCPUs (AMD EPYC).", "HSE06 single point (24 atoms, 12 k-points, spin-polarised): 8.8 min on 16 vCPUs (AMD EPYC).", "r²SCAN+rVV10+SOC single point with band energies, 2 runs (12 atoms, 20 k-points, cell with vacuum): 8.4 min (bands at 16 k-points) and 26 min (with a search for the band edges) on 16 vCPUs (AMD EPYC).", "Together these used 44 vCPU-hours."]}}